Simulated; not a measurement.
{"formula": "SrTa4O11", "space_group": "P6_322", "property": "lattice thermal conductivity", "of": {"temperature_K": 300}, "method": {"name": "the phonons' Boltzmann equation with three-phonon, four-phonon and isotope scattering, and wave-like tunnelling between branches, on forces from r²SCAN", "program": "The DFT code, phono3py 4.13 and FourPhonon 1.3, with our own scripts for the force constants", "known_error": "In our test of r²SCAN near 300 K on 7 crystals with such strongly damped phonons, it was typically a factor of 1.4 from the measured value, and mostly too low."}, "notes": ["The conductivity is a mean over directions, for the perfect lattice as it is at 0 K, whether or not that survives to this temperature.", "The force constants were fitted to the forces in 46 randomly displaced supercells, with Born charges found by perturbation theory with r²SCAN.", "The strongest bonds set the cubic forces' share, which says little of a loosely held atom.", "The carriers' medians are weighted by the heat that each mode carries, and that of the free path needn't be the product of the other two. These medians follow whichever modes still carry the heat, so more scattering can raise them.", "Branches are counted from the lowest at each wavevector.", "The phonons' mesh has 147 wavevectors, and a listed mode's share of the heat is that of all its equivalent wavevectors together. The modes nearest Γ also stand for the longer waves that the mesh misses, so their shares, and those of the lowest frequencies, depend on the mesh. The four-phonon rates are sampled at random, so the lifetime and share of a mode that is scattered mostly that way can be far off.", "Tunnelling between branches is in the conductivity, and is left out of the shares of the heat and of the medians. Tunnelling isn't calculated again for any figure in grains, with one isotope or without four-phonon scattering.", "The grains' walls are taken to scatter every phonon.", "Wavevectors q are in the reciprocal axes of the conventional cell.", "The values leave out spin–orbit coupling.", "The remaining notes are on the crystal's structure and ground state.", "In a wide-gap oxide of Ti, V, Nb, Ta, Mo or W, the gap in r²SCAN is typically 0 to 15% below the measured edge of absorption, by our tests.", "With spin–orbit coupling a gap in r²SCAN is usually too narrow, so it needn't be nearer the real one than the gap without."], "caution": "Some of these results are doubtful; see the notes after them.", "structure": {"cell": {"a": 6.263, "c": 12.356}, "sites": [["Sr", "2c", "1/3", "2/3", 0.25], ["Ta", "2d", "1/3", "2/3", 0.75], ["Ta", "6g", 0.6433, 0, 0], ["O", "4f", "1/3", "2/3", 0.0342], ["O", "6g", 0.2448, 0, 0], ["O", "12i", 0.0624, 0.4344, 0.6542]], "relaxed_in": "r²SCAN", "starting_structure": "a measured one from the Crystallography Open Database"}, "values": {"conductivity_W_per_m_K": 2.3, "conductivity_by_axis_W_per_m_K": {"a": 1.8, "b": 1.8, "c": 3.4}, "isotopically_pure_conductivity_W_per_m_K": 2.3, "conductivity_in_100_nm_grains_W_per_m_K": 1.8, "lattice_thermal_diffusivity_mm2_per_s": 0.97, "isochoric_heat_capacity_MJ_per_m3_K": 2.38, "heat_carriers": {"median_free_path_nm": 16, "median_speed_km_per_s": 2.9, "median_lifetime_ps": 4.1, "percent_of_heat_capacity_that_carries_half_the_heat": 0.34}, "frequency_below_which_heat_is_carried_cm-1": {"50%": 61, "90%": 254}, "percent_of_heat_by_frequency_cm-1": {"0 to 50": 42, "50 to 100": 29, "100 to 150": 13, "150 to 200": 5, "200 to 250": 1, "250 to 300": 2, "300 to 350": 2, "350 to 400": 1, "400 to 450": 2, "over 450": 4}, "percent_of_heat_by_branch": {"1": 7, "2": 34, "3": 6, "4": 4, "5": 17, "6": 1, "7 to 96": 31}, "modes_that_carry_the_most_heat": [{"branch": 2, "at": "q = (1/7, 0, 0)", "equivalent_wavevectors": 6, "frequency_cm-1": 30, "speed_km_per_s": 3.3, "lifetime_ps": 43, "percent_of_heat": 19.8}, {"branch": 5, "at": "q = (0, 0, 1/3)", "equivalent_wavevectors": 2, "frequency_cm-1": 62, "speed_km_per_s": 6.5, "lifetime_ps": 12, "percent_of_heat": 8.6}, {"branch": 2, "at": "q = (0, 0, 1/3)", "equivalent_wavevectors": 2, "frequency_cm-1": 32, "speed_km_per_s": 3.5, "lifetime_ps": 40, "percent_of_heat": 8.4}, {"branch": 5, "at": "q = (1/7, 0, 1/3)", "equivalent_wavevectors": 12, "frequency_cm-1": 75, "speed_km_per_s": 4.8, "lifetime_ps": 4.1, "percent_of_heat": 7.7}, {"branch": 1, "at": "q = (0, 0, 1/3)", "equivalent_wavevectors": 2, "frequency_cm-1": 29, "speed_km_per_s": 2.9, "lifetime_ps": 22, "percent_of_heat": 3.2}, {"branch": 2, "at": "q = (1/7, 0, 1/3)", "equivalent_wavevectors": 12, "frequency_cm-1": 40, "speed_km_per_s": 2.5, "lifetime_ps": 5.3, "percent_of_heat": 2.8}, {"branch": 3, "at": "q = (1/7, 0, 0)", "equivalent_wavevectors": 6, "frequency_cm-1": 44, "speed_km_per_s": 4.1, "lifetime_ps": 2.0, "percent_of_heat": 1.4}, {"branch": 2, "at": "q = (1/7, 1/7, 0)", "equivalent_wavevectors": 6, "frequency_cm-1": 49, "speed_km_per_s": 2.2, "lifetime_ps": 7.4, "percent_of_heat": 1.3}], "heat_capacity_weighted_anharmonic_linewidth_percent_of_frequency": 4.4, "cubic_forces_at_classical_thermal_displacements_percent_of_harmonic": 13, "four_phonon_percent_of_heat_carrying_phonons_scattering": 19, "tunnelling_percent_of_conductivity": 30}, "ground_state": {"method": "r²SCAN", "program": "dft", "energy_above_hull_meV_per_atom": 0, "magnetic_order": "none"}, "notes_on_the_results": {"notes": ["The conductivity would be 27% higher without four-phonon scattering, and unchanged in the relaxation-time approximation.", "Our own correction for the longest sound waves, which phono3py's mesh samples poorly, gives 16% of the conductivity.", "At 300 K its phonons are strongly damped. Heat then also shifts their frequencies, which is left out, and can change the value by a third or more.", "A separate calculation of its harmonic spectrum, by frozen waves, found no imaginary mode at its own wavevectors."]}, "run_times": {"this_property": ["Drawing of randomly displaced supercells: 2 s on 4 vCPUs (Intel Xeon).", "r²SCAN single point, 48 runs: from 6 s (96 atoms, 2 k-points) to 89 s (160 atoms, 6 k-points) on 16 vCPUs, summing to 16 min.", "r²SCAN single point, 2 runs (128 atoms, 1 k-point): 28 s each on 4 vCPUs (AMD EPYC).", "r²SCAN DFPT permittivity and Born charges with their ground state (32 atoms, 32 k-points, 32-point k-mesh for the density and further k-points of its own for the field's response): 18 s on 16 vCPUs (AMD EPYC).", "phono3py and FourPhonon, phonon Boltzmann transport with three-phonon scattering and randomly sampled four-phonon processes, after a fit of force constants to given forces (32 atoms, 147 three-phonon q-points): 8.4 min on 16 vCPUs (AMD EPYC).", "Together these used 6.6 vCPU-hours."]}}